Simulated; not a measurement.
{"formula": "Ni0.25Pt0.75Si", "space_group": "Pnma", "property": "random alloy", "of": {"alloy": "Ni1-xPtxSi", "x": 0.75}, "method": {"name": "r²SCAN on a special quasirandom cell of 64 atoms, at 0 K and without the entropy of mixing", "program": "The DFT code, and icet 4.0 for the arrangement", "known_error": "We have no test on such alloys, and in our tests on six alloys of two metals, the mixing energy missed the measured or fitted one by 17 meV per atom on average, and by 48 in Cu–Au."}, "notes": ["Neither end member was found to have moments, and the cell was calculated without spin.", "The formation energy is relative to ferromagnetic fcc Ni, fcc Pt and diamond Si."], "values": {"mixing_energy_meV_per_atom": 5.3, "interaction_parameter_eV_per_shared_site": 0.056, "formation_energy_eV_per_atom": -0.631, "density_g_per_cm3": 10.96, "volume_Å3_per_atom": 14.32, "volume_above_vegards_law_percent": 0.6}, "structure": {"cell": {"a": 5.489, "b": 3.542, "c": 5.893}, "sites": [[{"Ni": 0.25, "Pt": 0.75}, "4c", -0.0026, 0.25, 0.1929], ["Si", "4c", 0.1772, 0.25, 0.581]], "relaxed_in": "r²SCAN", "starting_structure": "one between the relaxed NiSi and PtSi, both begun in the structure of NiSi, which is a measured one from the Crystallography Open Database"}, "ground_state": {"method": "r²SCAN", "program": "dft", "energy_above_hull_meV_per_atom": 9}, "notes_on_the_results": {"notes": ["Among measured and predicted phases the hull is of PtSi (Pnma) and NiPtSi2 (P2_1/m), and lies 4 meV per atom below the end members in this structure, from which the mixing energy is taken.", "The mixing energy takes the end members on the cell's own k-points, and would be 5.4 meV per atom with them on their usual meshes. In our tests on small cells of metals, the k-points left errors of up to 4 meV per atom in the mixing energy.", "The structure is the supercell's average, in NiSi's symmetry, and the atoms lie up to 0.17 Å from its sites. A learned potential took the relaxation's first steps, and DFT finished it.", "Another structure of this formula, one from our own calculations in space group Pm, lies 4 meV per atom below the crystal, which counts as a tie, and has nearly the same volume."]}, "run_times": {"this_property": ["r²SCAN single point, 12 runs (8 atoms): from 5 s (350 k-points, light settings) to 52 s (960 k-points) on 4 vCPUs, summing to 5.7 min.", "r²SCAN single point (64 atoms, 120 k-points): 19 min on 16 vCPUs (AMD EPYC).", "r²SCAN relaxation, 3 runs: from 28 s (8 atoms, 320 k-points, 8 steps) to 19 min (64 atoms, 48 k-points, 5 steps) on 16 vCPUs, summing to 20 min.", "r²SCAN single point with band energies, 2 runs (8 atoms): 8 s (480 k-points, bands at 390 k-points) and 15 s (400 k-points, bands at 307 k-points) on 16 vCPUs.", "The learned potential PET-MAD, first guess at the structure, which DFT may not use (8 atoms): 12 s on 4 vCPUs (AMD EPYC).", "The learned potential PET-MAD, relaxations of the shaken end members, with the choice of their supercell (64 atoms): 36 s on 4 vCPUs (AMD EPYC).", "icet and the learned potential PET-MAD, search for a special quasirandom structure, and its relaxation to start DFT from (64 atoms): 56 s on 4 vCPUs (AMD EPYC).", "Together these used 11 vCPU-hours.", "Its runs, timed or not, include those on its pure end members."]}}